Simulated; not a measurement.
{"subject": "Segregation of P in place of Al to the coincidence interface of Al3Sc(111) with N-terminated wurtzite AlN(000-1)", "series": ["Guests in place of Al at the coincidence interface of Al3Sc(111) with N-terminated wurtzite AlN(000-1), in which the guest changes", "P in place of Al at the interfaces of Al3Sc (L12), in which the other material or the faces that meet changes"], "method": "Plane-wave PAW r²SCAN, at a cutoff of 510 eV, with no spin–orbit coupling, zero-point energy or entropy. The periodic cell has 212 sites and one guest for every 1.16 nm² of the interface, 11.6 Å from its images. Its size is fixed, and its second interface, whose atoms are held, is 16.5 Å away across the Al3Sc. The learned potential PET-MAD proposed forms at the interface from 85 starts. r²SCAN relaxed 10 of those forms, mostly the likeliest to be lowest. The perfect crystal, in a cell of 108 sites, was searched likewise. Throughout, the perfect crystal included, the guest replaces one Al atom. It may prefer another sort of site, which isn't compared here. A guest beside a vacancy wasn't tried, and a large one may lie lower there. Nor was it tried on the sites of the AlN or inside that, where it may lie lower. Relaxations ran to 0.015 eV/Å, looser than the program's default, on 4 k-points with a Gaussian smearing of 0.25 eV. Each energy is a single point on 20 k-points, at a smearing of 0.15 eV, with a search for lower electronic states, extrapolated to no smearing. In those the program solves a few k-points and interpolates to the rest, which isn't its default, and the search's trials take a coarser mesh. The other cells' meshes are about as dense. The other methods are such single points on r²SCAN's lowest structures, scaled to their own volume of Al3Sc: PBEsol (480 eV, lengths × 0.9961) and RPBE (480 eV, lengths × 1.0128). Neighbours are an element's atoms up to 1.25 times as far as its nearest. A Bader charge is left out where the program warned that the basins are ill-defined. A segregation energy is a form's energy less that of the guest's lowest form in the perfect crystal, so a negative one means that the interface binds it. Whether the guest would dissolve or precipitate isn't tested.", "known_errors": "In our tests on 6 cases at interfaces, twice the area moved the lowest segregation energy by 0.04 eV on average (8% of the mean size, and at most 0.11 eV), and the change in the work of separation by 0.07 eV on average (8% of the mean size, and at most 0.18 eV). Harder searches on other potentials found a form over 0.05 eV lower, in the bulk or at the interface, in none of 20 random cases, and on the faces in 4 of 20. None of those tests had a compound wire or SiO2. ", "lab_check": "Too few measurements could be compared to pass or fail our segregation energies at interfaces. Against the only one, a loosely measured enthalpy at Al's interface with Al₂O₃, r²SCAN bound the guest too weakly, by 57% of the measured size.", "clean_interface": {"method": "r²SCAN", "surface_cells_of_wire_and_partner": [4, 13], "angle_between_their_shortest_lattice_vectors_deg": 13.9, "wire_strain_percent": 0, "partner_principal_strains_percent": [3.2, 3.2], "wire_thickness_A": 16.5, "partner_thickness_A": 10.2, "wire_atoms_in_a_full_layer": 16, "wire_atoms_added_at_the_interface": 12, "wires_outer_layers": [{"atoms": 13, "spacing_from_the_partners_first_layer_A": 1.99}], "pairs_across_the_interface": {"Al-Al": {"shortest_A": 2.93}, "Al-N": {"shortest_A": 1.93, "within_2.3_A": {"pairs_per_nm2": 7.8, "mean_A": 1.95}}, "Sc-Al": {"shortest_A": 3.04, "within_3.49_A": {"pairs_per_nm2": 10.4, "mean_A": 3.22}}, "Sc-N": {"shortest_A": 2.09, "within_2.89_A": {"pairs_per_nm2": 3.5, "mean_A": 2.11}}}, "work_of_separation_J_m2": 3.52, "parted_face": "The faces keep the interface's own arrangement or number of atoms, so they aren't both perfect.", "work_of_adhesion_against_a_perfect_face_J_m2": 3.15, "work_of_parting_one_layer_within_the_wire_J_m2": 1.97, "found_by": "learned potentials' searches over translations and the number of the wire's formula units, with the lowest forms relaxed in r²SCAN. The orientation and termination were chosen, and the interface was kept sharp.", "antisites": "Unlike atoms of the wire have changed places beside the clean interface, so some may lie on the other element's sites. Sites here are named by their atoms in the clean cell. So a guest or vacancy in such an atom's place is really on the other sublattice, and its binding includes that antisite's removal, while the other element in its place restores the crystal's order."}, "in_the_perfect_crystal": [{"form": "in place of Al", "r²SCAN": {"site_without_the_guest": {"neighbours": "4 Sc at a mean 2.89 Å and 8 Al at a mean 2.89 Å", "Voronoi_volume_A3": 17.1}, "guest_to_neighbours_A": {"Sc": [2.77, 2.77, 2.77, 2.77], "Al": [2.94, 2.94, 2.94, 2.94, 2.95, 2.95, 2.95, 2.95]}, "guest_Voronoi_volume_A3": 16.9, "largest_move_of_the_host_A": 0.12, "guest_Bader_charge_e": -1.65}}], "at_the_interface": [{"form": "in place of Al, 3.4 Å from the plane", "such_places_per_nm2": 0.86, "r²SCAN": {"site_without_the_guest": {"neighbours": "7 Al at a mean 2.89 Å and 3 Sc at a mean 2.87 Å", "Voronoi_volume_A3": 18.3}, "guest_off_that_site_A": 0.93, "guest_to_neighbours_A": {"Al": [2.43, 2.43, 2.53], "Sc": [2.64, 2.71, 2.82]}, "guest_Voronoi_volume_A3": 18.0, "largest_move_of_the_host_A": 0.5, "segregation_energy_eV": -1.01}}, {"form": "in place of Al, 3.4 Å from the plane", "such_places_per_nm2": 0.86, "r²SCAN": {"site_without_the_guest": {"neighbours": "7 Al at a mean 2.88 Å and 3 Sc at a mean 2.87 Å", "Voronoi_volume_A3": 18.3}, "guest_off_that_site_A": 0.9, "guest_to_neighbours_A": {"Al": [2.44, 2.44, 2.54], "Sc": [2.65, 2.72, 2.81]}, "guest_Voronoi_volume_A3": 18.0, "largest_move_of_the_host_A": 0.47, "segregation_energy_eV": -1.0}}, {"form": "in place of Al, 3.4 Å from the plane", "such_places_per_nm2": 0.86, "r²SCAN": {"site_without_the_guest": {"neighbours": "7 Al at a mean 2.88 Å and 3 Sc at a mean 2.87 Å", "Voronoi_volume_A3": 18.3}, "guest_off_that_site_A": 0.91, "guest_to_neighbours_A": {"Al": [2.44, 2.44, 2.54], "Sc": [2.65, 2.73, 2.82]}, "guest_Voronoi_volume_A3": 18.0, "largest_move_of_the_host_A": 0.47, "segregation_energy_eV": -0.98}}, {"form": "in place of Al, 1.6 Å from the plane", "such_places_per_nm2": 0.86, "r²SCAN": {"site_without_the_guest": {"neighbours": "1 N at a mean 1.96 Å and 8 Al at a mean 3.03 Å", "Voronoi_volume_A3": 18.8}, "guest_off_that_site_A": 1.42, "guest_to_neighbours_A": {"Al": [2.38, 2.41], "Sc": [2.49, 2.52, 2.58], "N": [3.02, 3.4, 3.43]}, "guest_Voronoi_volume_A3": 17.6, "largest_move_of_the_host_A": 1.36, "guest_Bader_charge_e": -2.06, "segregation_energy_eV": -0.96}}, {"form": "in place of Al, 1.6 Å from the plane", "such_places_per_nm2": 0.86, "r²SCAN": {"site_without_the_guest": {"neighbours": "1 N at a mean 1.96 Å and 8 Al at a mean 3.03 Å", "Voronoi_volume_A3": 18.8}, "guest_off_that_site_A": 1.4, "guest_to_neighbours_A": {"Al": [2.38, 2.41], "Sc": [2.49, 2.52, 2.58], "N": [3.01, 3.42, 3.43]}, "guest_Voronoi_volume_A3": 17.6, "largest_move_of_the_host_A": 1.36, "guest_Bader_charge_e": -2.06, "segregation_energy_eV": -0.93}}, {"form": "in place of Al, 1.6 Å from the plane (the roomiest site)", "such_places_per_nm2": 0.86, "r²SCAN": {"site_without_the_guest": {"neighbours": "1 N at a mean 1.95 Å and 8 Al at a mean 3.03 Å", "Voronoi_volume_A3": 18.8}, "guest_off_that_site_A": 1.42, "guest_to_neighbours_A": {"Al": [2.38, 2.41], "Sc": [2.49, 2.52, 2.58], "N": [3.0, 3.41, 3.43]}, "guest_Voronoi_volume_A3": 17.6, "largest_move_of_the_host_A": 1.36, "guest_Bader_charge_e": -2.06, "segregation_energy_eV": -0.88}}, {"form": "in place of Al, 3.3 Å from the plane (the tightest site)", "such_places_per_nm2": 0.86, "r²SCAN": {"site_without_the_guest": {"neighbours": "8 Al at a mean 2.92 Å and 4 Sc at a mean 2.89 Å", "Voronoi_volume_A3": 17.3}, "guest_off_that_site_A": 0.4, "guest_to_neighbours_A": {"Al": [2.64, 2.7, 2.72, 2.91, 3.12, 3.23, 3.3], "Sc": [2.7, 2.73, 2.8, 2.81]}, "guest_Voronoi_volume_A3": 16.9, "largest_move_of_the_host_A": 0.25, "guest_Bader_charge_e": -1.92, "segregation_energy_eV": -0.47}}], "lowest_form": {"segregation_energy_eV": {"r²SCAN": -1.01, "PBEsol": -0.82, "RPBE": -0.9}, "agreement": "The methods agree on the sign. In r²SCAN, PBEsol and RPBE the interface binds the guest. They span 0.19 eV, or 19% of the largest."}, "cohesion": {"method": "The cell is parted between its two materials by 13 Å of vacuum, with a dipole correction, and relaxed. The change in the work of separation is the guest's energy on the faces less that in its lowest form at the interface (Rice and Wang's measure), so a positive one strengthens it and a negative one embrittles it. This is ideal brittle parting, with no plasticity, and it matters only as far as the guest gathers there. r²SCAN relaxed 4 of the potential's forms on the faces. The two materials stay joined at the cell's second interface.", "lab_check": "This sort missed its lab check, of the sign of a guest's effect on adhesion. With the guest in the lowest form that counted on either face, r²SCAN (in some cases r²SCAN+rVV10) had the right sign in 12 of 13 cases where it lowers a measured adhesion, and in 6 of 11 where it raises one (3 of 11 before we found values on oxides' faces unsound, and stopped counting them). With the guest kept on the wire's face those were 9 of 13 and 9 of 11. Most of the measurements are loose, and a bare face can be far more reactive than a real one.", "doubts": ["Some of these results are doubtful; see the notes after them."], "with_the_guest_on_the_face_of_the_wire": {"form": "in place of Al, 0.2 Å beneath the outermost plane of the face of Al3Sc", "r²SCAN": {"site_without_the_guest": {"neighbours": "4 Al at a mean 2.84 Å and 3 Sc at a mean 2.90 Å"}, "guest_to_neighbours_A": {"Al": [2.56, 2.61, 2.96, 2.98], "Sc": [2.69, 2.7, 2.71]}, "largest_move_of_the_host_A": 0.2, "guest_Bader_charge_e": -1.88, "change_in_work_function_eV": -0.14, "segregation_energy_eV": -2.04}, "change_in_work_of_separation_eV_per_guest": {"r²SCAN": -1.03, "PBEsol": -0.98, "RPBE": -0.91}, "at_this_coverage": {"r²SCAN": {"J_m2": -0.14, "percent_of_the_clean_work": -4.1}}, "agreement": "The methods agree on the sign. In r²SCAN, PBEsol and RPBE it lowers the work of this parting, which may not be the easiest. They span 0.12 eV, or 12% of the largest."}, "with_the_guest_on_the_face_of_the_other_material": "No form there counted, so there's no value, though that parting may be the easier one.", "notes_on_the_results": {"doubts": ["Relaxed again without the guest, the host of the form on the Al3Sc ends in another form, 0.41 eV below the clean parted cell in r²SCAN. The guest's energies there count from that host. If it takes that form only once the guest has gone, they're too high by as much.", "In r²SCAN, PBEsol and RPBE, on the faces, the cell without the guest is magnetic, and the guest can change its moments.", "The clean Al3Sc parts more easily within itself, so this isn't where the joint would break, and its own atoms may also gain by staying on the other face.", "So its faces are metastable, and the value of a guest that disturbs them is unsure by up to about 0.4 eV."]}}, "structure": {"about": "The lowest form at the interface, relaxed in r²SCAN, in Å, from the guest outwards. The interface is normal to z.", "cell": [[11.558, 0.0, 0.0], [-5.779, 10.01, 0.0], [0.436, -1.821, 26.687]], "atoms": "P 0.00 0.00 0.00; Al 1.63 -1.80 0.12; Al -2.26 0.91 0.03; Al -1.06 0.04 -2.30; Sc 0.05 1.66 2.05; Sc -0.97 -1.66 1.92; Sc 1.81 0.12 -2.16; Al 2.33 -0.62 2.39; Al 0.37 -2.43 -2.35; Al 3.32 0.99 0.20; Al 0.46 2.70 -2.28; Al -0.91 3.51 0.08; Al 0.26 -4.04 -0.06; Al -3.82 -1.41 -0.10; Al -2.46 -2.32 -2.35; Sc 1.99 3.67 0.13; Al -3.47 0.63 2.35; Al -2.42 2.63 -2.29; Al -2.51 -3.73 0.03; N -0.07 1.52 4.24; N -0.95 -1.57 4.15; Sc -3.94 0.19 -2.34; Al 3.23 -2.37 -2.28; Al 3.22 2.35 2.45; Sc 1.56 -3.78 2.31; Al 0.44 -0.71 -4.65; Al 3.27 2.62 -2.23; Sc 4.61 -1.53 0.13; N 2.20 -0.79 4.33; Al -1.40 0.22 4.75; Sc -1.01 1.79 -4.65; Sc -3.85 3.38 0.10; Al 0.56 4.56 2.43; Al 1.69 1.01 4.82; Al 4.72 0.12 -2.27; Al -2.26 4.06 2.44; Al 3.26 -4.12 0.06; Al 0.81 -2.05 4.81; Al 1.86 1.79 -4.64; Al -2.48 -0.71 -4.70; N -3.21 0.74 4.27; Sc -4.14 -2.65 2.31; Al -5.39 0.98 0.10; Al -1.69 -4.78 2.32; Al 3.29 -0.71 -4.65; Al 5.18 0.10 2.47; Al -1.02 -3.22 -4.69; N 3.04 2.31 4.37; Al -0.52 3.28 4.85; N 1.27 -3.87 4.37; Sc 1.88 -3.22 -4.71; Al -2.26 -2.85 4.81; Al 4.53 -3.26 2.46; N -2.30 3.81 4.37; Al -3.90 1.81 -4.68; Al 0.43 4.30 -4.67; N 0.81 4.58 4.36; Al -5.36 2.64 -2.27; N -4.07 -2.36 4.39; Al 3.94 -1.32 4.91; Al -3.62 2.53 4.86; N -1.85 -4.67 4.27; Al -5.45 2.85 2.45; Al -4.52 -0.56 4.88; Al -2.46 4.29 -4.68; N -1.41 0.22 6.69; Al 2.58 4.10 4.85; N 5.26 -0.04 4.40; Al -3.94 5.12 -2.33; Sc 4.75 1.80 -4.63; N 4.38 -3.10 4.41; Al 6.18 -2.33 -2.32; N 1.69 1.01 6.74; Al -0.06 -5.15 4.85; N 0.80 -2.06 6.73; Al 0.44 0.95 -7.03; Al 3.29 4.29 -4.68; Sc 4.74 -4.83 -2.30; Al 3.05 -4.40 4.89; Sc -1.01 -1.54 -7.06; Al 6.20 -3.90 0.05; Al 4.76 -3.20 -4.68; Al -0.09 1.50 7.28; Al 1.88 -1.55 -7.05; Al -0.97 -1.56 7.28; Al -2.45 0.97 -7.05; N -0.52 3.30 6.77; N -5.40 3.05 4.37; Al -6.75 3.45 0.17; Al 2.12 -0.78 7.28; N -2.27 -2.85 6.73; Al 6.18 -0.71 -4.68; Al 3.32 0.95 -7.02; Al -1.01 3.46 -7.04; Al -3.16 0.74 7.28; N 3.93 -1.30 6.83; N -3.62 2.53 6.76; Sc 1.87 3.46 -7.06; Al 0.43 -4.05 -7.06; N -4.52 -0.54 6.80; Al -3.89 -1.54 -7.06; Al 3.02 2.30 7.28; Al -5.35 4.29 -4.68; N 2.59 4.10 6.76; Al 1.25 -3.86 7.28; N -0.08 -5.16 6.76; Al -2.46 -4.05 -7.07; Al -6.74 1.77 4.89; Al -2.30 3.82 7.30; N 3.03 -4.40 6.79; Al -4.06 -2.36 7.27; Al 6.15 -3.64 4.90; Sc 4.77 -1.55 -7.06; Sc -3.90 3.47 -7.06; Al 3.33 -4.05 -7.06; Al -1.85 -4.64 7.30; Sc -6.86 5.09 -2.31; Al -5.34 0.96 -7.03; Al 5.26 -0.02 7.35; Al 4.36 -3.13 7.31; Al 7.63 -4.80 -2.30; N -0.08 1.51 9.19; N -0.98 -1.56 9.20; N 2.11 -0.78 9.18; Al -0.99 0.11 -9.44; Sc 7.64 -3.21 -4.71; Al -5.39 3.07 7.29; Sc 1.90 0.09 -9.40; N -3.14 0.74 9.19; N -6.74 1.77 6.81; Al 0.44 -2.38 -9.45; Al 0.45 2.61 -9.46; N 6.14 -3.63 6.80; Al -1.38 0.23 9.78; Al 1.70 1.03 9.75; N 3.01 2.33 9.19; Al 0.79 -2.07 9.75; Al -2.44 -2.37 -9.45; N 1.25 -3.86 9.20; Al -2.45 2.64 -9.44; Sc -3.86 0.15 -9.40; N -2.31 3.82 9.21; Al 6.22 -4.05 -7.06; Al -0.53 3.31 9.74; Al 3.36 -2.38 -9.44; Al 3.32 2.61 -9.41; N -4.07 -2.36 9.18; Al -6.80 3.46 -7.03; Al -2.30 -2.85 9.75; N -1.86 -4.64 9.21; Al 3.84 -1.37 9.69; Al 4.80 0.11 -9.41; N 4.34 -3.14 9.21; Al -4.42 -0.57 9.69; Al -3.62 2.53 9.75; N 5.26 -0.02 9.34; Sc -1.00 5.12 -9.41; Al 1.88 5.10 -9.44; Al 2.56 4.11 9.78; Al -0.08 -5.14 9.75; N -5.39 3.08 9.19; Al -5.34 2.64 -9.41; Al 3.01 -4.42 9.77; Al 6.59 -5.43 7.31; Al -3.90 5.13 -9.46; Al 6.24 -2.38 -9.47; N -1.38 0.23 11.72; N 1.72 1.05 11.64; N 0.81 -2.07 11.65; Al 0.47 -0.72 -11.89; Al -6.77 1.88 9.69; Sc -1.04 1.79 -11.79; Al 6.13 -3.62 9.75; Al 1.90 1.73 -11.82; N -0.54 3.31 11.64; Al -2.43 -0.70 -11.89; N -2.32 -2.84 11.66; Al 3.40 -0.71 -11.79; N 3.88 -1.31 11.60; Al -0.04 1.56 12.26; Al -0.99 -3.23 -11.89; Sc 1.93 -3.18 -11.79; Al -0.97 -1.59 12.25; N -4.50 -0.56 11.60; Al 2.13 -0.75 12.25; N -3.63 2.50 11.65; N 6.58 -5.42 9.21; Al -3.91 1.82 -11.79; Al 0.43 4.25 -11.85; Al 5.25 -0.02 11.53; N 2.55 4.13 11.72; Sc -6.81 5.13 -9.40; Al -3.18 0.72 12.28; N -0.09 -5.16 11.66; Sc 4.79 1.78 -11.70; Al 3.04 2.32 12.27; Al -2.44 4.34 -11.86; N 3.00 -4.42 11.71; Al 1.23 -3.86 12.25; Al 3.34 4.24 -11.79; Al -2.30 3.77 12.26; Al -4.12 -2.35 12.25; Al 4.85 -3.23 -11.86; Al -1.85 -4.63 12.25; Al 4.33 -3.10 12.26; Al 6.29 -0.69 -11.82; N -6.75 1.81 11.60; N 6.09 -3.60 11.64; Al -5.36 4.31 -11.82; Al -5.39 3.04 12.25; Sc 7.72 -3.27 -11.80; Al 6.51 -5.39 12.25"}, "run_times": ["relaxations with the learned potential PET-MAD, which propose the guest's sites, 3 runs (108 to 212 atoms): 104 to 740 s each on 16 vCPUs (AMD EPYC).", "r²SCAN relaxation, 19 runs (108 to 212 atoms): 79 to 1,030 s each on 8 vCPUs (AMD EPYC, AMD EPYC 9755, Intel Xeon).", "r²SCAN single point, with a search for lower electronic states, in the DFT code, 2 runs (108 atoms): 355 to 493 s each on 8 vCPUs (AMD EPYC, Intel Xeon).", "PBEsol stresses of the perfect crystal, for its lattice, in the DFT code (4 atoms): 5 s on 16 vCPUs (AMD EPYC).", "PBEsol single point, with a search for lower electronic states, in the DFT code, 2 runs (108 atoms): 109 to 137 s each on 8 vCPUs (AMD EPYC, Intel Xeon).", "RPBE stresses of the perfect crystal, for its lattice, in the DFT code (4 atoms): 5 s on 16 vCPUs (AMD EPYC).", "RPBE single point, with a search for lower electronic states, in the DFT code, 2 runs (108 atoms): 166 to 265 s each on 8 vCPUs (AMD EPYC, Intel Xeon).", "r²SCAN single point, with a search for lower electronic states, in the DFT code, 3 runs (212 atoms): 36 to 148 s each on one H100.", "r²SCAN single point, with a search for lower electronic states, in the DFT code, 7 runs (212 atoms): 709 to 2,278 s each on 16 vCPUs (Intel Xeon).", "PBEsol single point, with a search for lower electronic states, in the DFT code (212 atoms): 740 s on 16 vCPUs (Intel Xeon).", "PBEsol single point, with a search for lower electronic states, in the DFT code, 5 runs (212 atoms): 25 to 92 s each on one H100.", "RPBE single point, with a search for lower electronic states, in the DFT code (212 atoms): 686 s on 16 vCPUs (Intel Xeon).", "RPBE single point, with a search for lower electronic states, in the DFT code, 5 runs (212 atoms): 24 to 98 s each on one H100.", "r²SCAN relaxation (212 atoms): 37 s on one H100.", "r²SCAN relaxation, 5 runs (212 atoms): 725 to 1,265 s each on 16 vCPUs (AMD EPYC, AMD EPYC 9755, Intel Xeon, Intel Xeon 6975P-C).", "r²SCAN single point, with a search for lower electronic states, in the DFT code, 2 runs (212 atoms): 1,279 to 1,327 s each on 32 vCPUs (AMD EPYC)."]}